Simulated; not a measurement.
{"title": "N in place of C, by its depth in H-covered 4H-SiC(11-20)", "sort": "surface segregation", "process": "epitaxy on 4H-SiC from the vapour, or its doping, pretreatment or contamination", "equation": "N (deep) + C (shallow) → N (shallow) + C (deep)", "surface": "H-covered 4H-SiC(11-20): the unreconstructed a-plane. Each dangling bond bears H.", "series": [{"series": "surface segregation, as the face changes (dopant: N; its sublattice: C sites; crystal: 4H-SiC; cover: H)", "what_changes": "the face", "here": "(11-20)"}, {"series": "surface segregation, as the dopant changes (its sublattice: C sites; crystal: 4H-SiC; face: (11-20); cover: H)", "what_changes": "the dopant", "here": "N"}, {"series": "surface segregation, as its sublattice changes (dopant: N; crystal: 4H-SiC; face: (11-20); cover: H)", "what_changes": "its sublattice", "here": "C sites"}], "method": {"slab": "The slab has 8 atomic layers, and was built at the bulk's r²SCAN+rVV10 lattice constants. Its lowest layer is held, as is the underside's ending of H. The top's reconstruction and cover were chosen, and weren't tested against others. The dopant was relaxed from the lattice's sites, and from those with four neighbours in the lattice also with one bond stretched. No other form, such as an interstitial, was searched for. For this record DFT relaxed all but the 32 held atoms of the slab's 160 (Si₆₄C₆₃H₃₂N), in a periodic cell of 10.65 by 10.07 Å at 90° (1.07 nm²) that is 27.5 Å high.", "dft": "Plane-wave PAW DFT in our DFT code, with a cutoff of 510 eV (around which the plane waves fade out), a 2×2 mesh of k-points shifted from Γ by 0.5 and 0.5 of a step, Gaussian smearing of 0.02 eV and a dipole correction. Each gas is one molecule in a box, at the same cutoff. Structures were converged on r²SCAN+rVV10's own forces, to 0.03 eV/Å unless a doubt says otherwise, by our optimiser, in which a learned potential only chooses the next point. Each energy is then a single point with a search for lower electronic states, magnetic ones included. The values in HSE06-D3(BJ), rev-vdW-DF2, RPBE and ωB97M-V are such single points on r²SCAN+rVV10's structures, and not those methods' own minima or saddles. RPBE has no dispersion term, so can put a state that dispersion binds, as it does a large adsorbed molecule, far too high. The values on a finer k-mesh are single points on the same structures.", "search": "Each slab was relaxed by DFT from the built lattice, with no search for rebuilt forms, so a lower form may exist.", "warnings": "The optimiser's points go through the program's interface for dynamics, which can warn of a trajectory's energy whenever the search jumps to an unrelated structure. A real change of electronic state at a given structure shows against its single point, and is then listed as a doubt."}, "known_errors": ["This sort of step missed our check against measurements. Against 6 measured segregation enthalpies on Si(001) and Ge(001), r²SCAN+rVV10 was off by 0.29 eV on average (53% of their mean size), and too low in 4. On the same structures the error was 0.30 eV (53%) in HSE06-D3(BJ), 0.26 eV (47%) in rev-vdW-DF2, 0.28 eV (51%) in RPBE. Of 9 differences over 0.3 eV between those cases, r²SCAN+rVV10 had the right sign in 8, and was off by 0.39 eV (72%) on average. The references are all one laboratory's, from growth that may not have reached equilibrium, and no compound was checked.", "On our structures, mostly of non-metals, VASP's single points repeated 133 of r²SCAN+rVV10's barriers to 0.008 eV on average (1% of their mean size), and 159 reaction energies to 0.012 eV (1%). A finer k-mesh moved such values by under 0.01 eV on average (under 1%), and by 0.17 eV at most.", "Segregation energies can depend more on the k-mesh than that average, where the dopant gives a carrier. A dopant can also give its carrier to the surface's own states, and its energy then needn't have levelled off by the deep reference's layer.", "Energies are electronic ones, extrapolated to no smearing, with no zero-point, thermal or entropy terms and no spin–orbit coupling. They hold for this slab and coverage, and the slab's size wasn't varied for this case."], "doubts": ["Some of these results are doubtful; see the notes after them."], "values": [{"quantity": "segregation energy to the top atomic layer", "definition": "The neutral slab's energy with the N atom there, less that with it in the fifth atomic layer, so it's negative where the shallower site is favoured. There is one N atom to 107 Å² of the face, so neither state is the dilute bulk's. Where a layer has several such sites, the lowest counts. In a covered site the N atom starts bonded to that site's H. A state whose carrier was spread out was also relaxed from the structure and moments of one in which it's trapped.", "eV": {"r²SCAN+rVV10": 0.27, "HSE06-D3(BJ)": 0.22, "rev-vdW-DF2": 0.28, "RPBE": 0.27, "r²SCAN+rVV10 on a finer k-mesh": 0.28}, "agreement": "The slab's 3 methods with dispersion agree on the sign, and span 0.06 eV, or 22% of r²SCAN+rVV10's value. RPBE, without dispersion, has the same sign as r²SCAN+rVV10."}, {"quantity": "segregation energy to the second atomic layer", "definition": "As for the value before, at this site.", "eV": {"r²SCAN+rVV10": 0.02, "HSE06-D3(BJ)": 0.13, "rev-vdW-DF2": 0.2, "RPBE": 0.09, "r²SCAN+rVV10 on a finer k-mesh": 0.09}, "agreement": "The slab's 3 methods with dispersion agree on the sign, and span 0.18 eV."}, {"quantity": "segregation energy to the third atomic layer", "definition": "As for the value before, at this site.", "eV": {"r²SCAN+rVV10": 0.03, "HSE06-D3(BJ)": 0.04, "rev-vdW-DF2": 0.04, "RPBE": 0.04, "r²SCAN+rVV10 on a finer k-mesh": 0.03}, "agreement": "The slab's 3 methods with dispersion agree on the sign, and span 0.01 eV."}, {"quantity": "segregation energy to the fourth atomic layer", "definition": "As for the value before, at this site.", "eV": {"r²SCAN+rVV10": 0.0, "HSE06-D3(BJ)": 0.0, "rev-vdW-DF2": 0.0, "RPBE": 0.0, "r²SCAN+rVV10 on a finer k-mesh": 0.0}, "agreement": "The slab's 3 methods with dispersion span 0.00 eV."}, {"quantity": "segregation energy to the top atomic layer, with that site's H gone to the gas as ½ H₂", "definition": "The energy of the slab with a bare N atom in its top layer and of half a H₂ molecule, less that of the wholly covered slab with the N atom in the fifth atomic layer.", "eV": {"r²SCAN+rVV10": -1.73, "HSE06-D3(BJ)": -1.72, "rev-vdW-DF2": -1.56, "RPBE": -1.67, "r²SCAN+rVV10 on a finer k-mesh": -1.66}, "agreement": "The slab's 3 methods with dispersion agree on the sign, and span 0.17 eV, or 10% of r²SCAN+rVV10's value. RPBE, without dispersion, has the same sign as r²SCAN+rVV10."}], "notes": ["HSE06-D3(BJ)'s values are less sure, since the program warned of the state “N in the second atomic layer”, the state “N in the third atomic layer”, the state “N in the fourth atomic layer” and the state “N in the fifth atomic layer” (dispersion reference change, gap may close)."], "states": {"about": "All of these are r²SCAN+rVV10's, unless a key names another method. An atom's number is its place in the cell, and a bonded neighbour is any atom within about 1.3 times the sum of the covalent radii, which at a saddle can be a mere contact. Atoms' moments are Hirshfeld's. A slab's gap and edges are those of the whole thin slab at its k-points, surface states and underside included, so they aren't the material's own. Those points omit Γ, so they can overstate even the slab's gap, and serve only to compare states. Where a molecule has no bound empty level, its LUMO is a state of its box. The dipole is the whole cell's, and is positive where its positive end is on top.", "each": [{"state": "N in the top atomic layer", "formula": "Si₆₄C₆₃H₃₂N", "forms_relaxed_by_dft": 3, "bonded_neighbours_Å": {"N8": "H160 1.03, Si6 1.86, Si9 1.88, Si26 1.90"}, "bader_charges_e": {"N8": -2.03}, "moments_muB": {"cell": 1.0}, "gap_eV": {"r²SCAN+rVV10": 0.23, "HSE06-D3(BJ)": 0.4}, "band_edges_from_the_vacuum_eV": {"r²SCAN+rVV10": {"highest_filled": -2.02, "lowest_empty": -1.8}, "HSE06-D3(BJ)": {"highest_filled": -1.97, "lowest_empty": -1.57}}, "dipole_e_Å": 0.21, "positions_Å": "Si6 6.22 2.52 17.91; N8 6.18 4.38 17.81; Si9 4.43 5.05 17.91; Si26 7.15 5.06 16.32; H160 6.67 4.72 18.66"}, {"state": "N in the second atomic layer", "formula": "Si₆₄C₆₃H₃₂N", "forms_relaxed_by_dft": 4, "bonded_neighbours_Å": {"N27": "Si45 1.77, Si29 1.78, Si25 1.78"}, "bader_charges_e": {"N27": -2.37}, "moments_muB": {"cell": 1.0, "Si13": 0.62}, "gap_eV": {"r²SCAN+rVV10": 2.16, "HSE06-D3(BJ)": 2.62}, "band_edges_from_the_vacuum_eV": {"r²SCAN+rVV10": {"highest_filled": -4.49, "lowest_empty": -2.33}, "HSE06-D3(BJ)": {"highest_filled": -4.79, "lowest_empty": -2.17}}, "dipole_e_Å": -0.1, "positions_Å": "Si25 1.79 5.09 16.38; N27 1.87 6.86 16.22; Si29 3.50 7.54 16.39; Si45 0.91 7.53 14.89"}, {"state": "N in the third atomic layer", "formula": "Si₆₄C₆₃H₃₂N", "forms_relaxed_by_dft": 5, "bonded_neighbours_Å": {"N40": "Si26 1.90, Si38 1.91, Si58 1.92, Si41 1.92"}, "bader_charges_e": {"N40": -2.39}, "moments_muB": {"cell": 1.0}, "gap_eV": {"r²SCAN+rVV10": 0.17, "HSE06-D3(BJ)": 0.35}, "band_edges_from_the_vacuum_eV": {"r²SCAN+rVV10": {"highest_filled": -2.19, "lowest_empty": -2.02}, "HSE06-D3(BJ)": {"highest_filled": -2.14, "lowest_empty": -1.79}}, "dipole_e_Å": 0.1, "positions_Å": "Si26 7.12 5.05 16.42; Si38 6.21 2.49 14.88; N40 6.21 4.40 14.88; Si41 4.40 5.05 14.88; Si58 7.12 5.05 13.32"}, {"state": "N in the fourth atomic layer", "formula": "Si₆₄C₆₃H₃₂N", "forms_relaxed_by_dft": 5, "bonded_neighbours_Å": {"N55": "Si53 1.91, Si41 1.91, Si57 1.92, Si73 1.92"}, "bader_charges_e": {"N55": -2.39}, "moments_muB": {"cell": 1.0}, "gap_eV": {"r²SCAN+rVV10": 0.17, "HSE06-D3(BJ)": 0.36}, "band_edges_from_the_vacuum_eV": {"r²SCAN+rVV10": {"highest_filled": -2.29, "lowest_empty": -2.12}, "HSE06-D3(BJ)": {"highest_filled": -2.25, "lowest_empty": -1.89}}, "dipole_e_Å": 0.03, "positions_Å": "Si41 4.45 5.05 14.90; Si53 3.55 2.49 13.34; N55 3.55 4.40 13.35; Si57 1.74 5.04 13.35; Si73 4.46 5.05 11.78"}, {"state": "N in the fifth atomic layer", "formula": "Si₆₄C₆₃H₃₂N", "forms_relaxed_by_dft": 5, "bonded_neighbours_Å": {"N72": "Si70 1.91, Si90 1.91, Si58 1.92, Si73 1.92"}, "bader_charges_e": {"N72": -2.39}, "moments_muB": {"cell": 1.0}, "gap_eV": {"r²SCAN+rVV10": 0.17, "HSE06-D3(BJ)": 0.35}, "band_edges_from_the_vacuum_eV": {"r²SCAN+rVV10": {"highest_filled": -2.34, "lowest_empty": -2.17}, "HSE06-D3(BJ)": {"highest_filled": -2.29, "lowest_empty": -1.94}}, "dipole_e_Å": -0.03, "positions_Å": "Si58 7.12 5.05 13.37; Si70 6.21 2.49 11.81; N72 6.22 4.40 11.81; Si73 4.41 5.05 11.81; Si90 7.12 5.05 10.25"}, {"state": "N in the top atomic layer, without that site's H", "formula": "Si₆₄C₆₃H₃₁N", "forms_relaxed_by_dft": 1, "bonded_neighbours_Å": {"N8": "Si26 1.76, Si9 1.76, Si6 1.76"}, "bader_charges_e": {"N8": -2.39}, "gap_eV": {"r²SCAN+rVV10": 3.52, "HSE06-D3(BJ)": 4.11}, "band_edges_from_the_vacuum_eV": {"r²SCAN+rVV10": {"highest_filled": -5.53, "lowest_empty": -2.01}, "HSE06-D3(BJ)": {"highest_filled": -5.9, "lowest_empty": -1.79}}, "dipole_e_Å": -0.04, "positions_Å": "Si6 6.22 2.63 17.91; N8 6.17 4.38 17.76; Si9 4.54 5.01 17.91; Si26 7.10 5.03 16.41"}, {"state": "H₂ in the gas", "formula": "H₂", "bonded_neighbours_Å": {"H1": "H2 0.74"}, "bader_charges_e": {"H1": 0.0}, "homo_lumo_gap_eV": {"r²SCAN+rVV10": 10.91, "HSE06-D3(BJ)": 11.48}}]}, "notes_on_the_results": {"doubts": ["In the deep reference the dopant's carrier is spread out, while with the dopant in some shallower sites it's trapped on one other atom. Those values include that trapping, which a hybrid tends to favour.", "The slab is bonded otherwise in the state “N in the second atomic layer” than in “N in the fifth atomic layer” (Si13–N27 parted), so the energy between them includes that rebuilding."]}, "run_times": ["r²SCAN+rVV10 relaxation in our DFT code, with the learned potential PET-MAD choosing the steps, 42 runs (159 to 160 atoms): 94 to 1,991 s each on 16 vCPUs (AMD EPYC, AMD EPYC 9755, Intel Xeon, Intel Xeon 6975P-C).", "r²SCAN+rVV10 single point in our DFT code, with a search for lower electronic states, 43 runs (159 to 160 atoms): 108 to 441 s each on 16 vCPUs (AMD EPYC, Intel Xeon).", "r²SCAN+rVV10 relaxation of a molecule in our DFT code, with the learned potential PET-MAD choosing the steps (2 atoms): 15 s on 8 vCPUs (AMD EPYC).", "r²SCAN+rVV10 single point of a molecule in our DFT code, with a search for lower electronic states, 2 runs (2 atoms): 18 to 20 s each on 8 vCPUs (AMD EPYC).", "rev-vdW-DF2 single point in our DFT code, with a search for lower electronic states, 6 runs (159 to 160 atoms): 55 to 162 s each on 16 vCPUs (AMD EPYC, Intel Xeon).", "RPBE single point in our DFT code, with a search for lower electronic states, 6 runs (159 to 160 atoms): 91 to 215 s each on 16 vCPUs (AMD EPYC, Intel Xeon).", "HSE06-D3(BJ) single point in our DFT code, with a search for lower electronic states, 6 runs (159 to 160 atoms): 415 to 1,653 s each on 16 vCPUs (AMD EPYC, Intel Xeon).", "r²SCAN+rVV10 single point in our DFT code, with a search for lower electronic states, 5 runs (160 atoms): 133 to 563 s each on 32 vCPUs (AMD EPYC).", "ωB97M-V single point in our DFT code, with a search for lower electronic states, 2 runs (159 to 160 atoms): 2,270 to 2,845 s each on 16 vCPUs (AMD EPYC, Intel Xeon).", "rev-vdW-DF2 single point of a molecule in our DFT code, with a search for lower electronic states (2 atoms): 9 s on 8 vCPUs (AMD EPYC).", "RPBE single point of a molecule in our DFT code, with a search for lower electronic states (2 atoms): 6 s on 8 vCPUs (AMD EPYC).", "HSE06-D3(BJ) single point of a molecule in our DFT code, with a search for lower electronic states (2 atoms): 9 s on 8 vCPUs (AMD EPYC).", "ωB97M-V single point of a molecule in our DFT code, with a search for lower electronic states (2 atoms): 22 s on 8 vCPUs (AMD EPYC)."]}